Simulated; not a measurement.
{"formula": "CrMoO3", "space_group": "R-3", "property": "magnetic ground state among collinear orders", "method": {"name": "r²SCAN+U (U = 1 eV on Cr and 2.7 eV on Mo)", "program": "our DFT code", "known_error": "On oxides and halides with a U in our tests, it told rightly whether a magnet has a net moment or is an antiferromagnet in 158 of 184, missed measured ordered moments by 0.3 μB on average, and gave an order to 10 of 11 that really have none. Its competing phases and elements may have used one too. Put on one zero, their energies agreed within 0.13 meV per atom in nine of ten, but about one magnetic run in fifty ended in another state."}, "notes": ["The moments are spins alone, and a site's is that within a sphere whose radius is about 0.4 of its atom's shortest bond. That holds only a third to three quarters of a 4d or 5d ion's spin.", "In r²SCAN+U, our DFT code puts Mo₂O₃, of which our lists have no measured sample, 0.2 eV per Mo below a mixture of Mo and MoO₂, with the metal at its fitted energy. VASP, whose U acts on other orbitals, puts it 0.1 eV above. So the energy of a reaction in which trivalent Mo changes its valence is unsure by a few tenths of an eV per Mo, which can bear on the energy above the hull.", "The gap in r²SCAN+U may be too narrow, but a U on Mo or W can also open a gap in a crystal that is really a metal."], "caution": "Some of these results are doubtful; see the notes after them.", "values": {"magnetic_order": "antiferromagnetic", "kind_of_order_is_decided_in_this_method": true, "net_moment_μB_per_formula_unit": 0.0, "site_moments_μB": {"Cr": [2.42, -2.42], "Mo": [1.64, -1.64]}, "list_of_orders": [{"order": "the ground state's order (spins opposed in all of the Cr–Mo pairs at 2.83 Å, all of the Cr–Cr pairs at 3.04 Å, all of the Mo–Mo pairs at 3.07 Å, none of the Cr–Mo pairs at 3.77 Å and none at 3.86 Å)", "energy_meV_per_magnetic_atom": -126}, {"order": "spins opposed in all of the Cr–Mo pairs at 2.83 Å, none of the Cr–Cr pairs at 3.04 Å, all of the Mo–Mo pairs at 3.07 Å, none of the Cr–Mo pairs at 3.77 Å and all at 3.86 Å", "energy_meV_per_magnetic_atom": -116}, {"order": "spins opposed in half of the Cr–Mo pairs at 2.83 Å, none of the Cr–Cr pairs at 3.04 Å, all of the Mo–Mo pairs at 3.07 Å, half of the Cr–Mo pairs at 3.77 Å and half at 3.86 Å", "energy_meV_per_magnetic_atom": -104}, {"order": "parallel spins", "energy_meV_per_magnetic_atom": 0}, {"order": "Cr opposed to Mo (spins opposed in all of the Cr–Mo pairs at 2.83 Å, none of the Cr–Cr pairs at 3.04 Å, none of the Mo–Mo pairs at 3.07 Å, all of the Cr–Mo pairs at 3.77 Å and all at 3.86 Å)", "energy_meV_per_magnetic_atom": 6.8}]}, "structure": {"cell": {"a": 5.094, "c": 14.424}, "sites": [["Cr", "6c", 0, 0, 0.1552], ["Mo", "6c", 0, 0, 0.3468], ["O", "18f", 0.0118, 0.3138, 0.7553]], "relaxed_in": "r²SCAN+U (U = 1 eV on Cr and 2.7 eV on Mo)", "starting_structure": "a calculated one from the Open Quantum Materials Database"}, "ground_state": {"method": "r²SCAN+U", "program": "our DFT code", "energy_above_hull_meV_per_atom": 2}, "notes_on_the_results": {"notes": ["By their coarse meshes of k-points, the list's energies can be several meV off.", "Spins are opposed in all of the Cr–Mo pairs at 2.76 Å and in all of the Cr–Cr pairs at 2.96 Å. The spins form alternating (012) layers, 1.4 to 2.3 Å apart.", "This is the lowest state found from 19 collinear starts. The list's distances and energies, per Cr or Mo atom, are from rougher runs with fewer k-points, on the structure relaxed from parallel spins. With the two compared states relaxed and with the full k-points, this state lies 171 meV per Cr or Mo atom below parallel spins. The list leaves out further states, from −86 up.", "A U works against bonds between atoms of Mo or W, and favours moments in their place: in our tests with r²SCAN, it removed the pairs of MoO₂'s measured structure, and took the real La₂Mo₂O₇ from 9 to 67 meV per atom above the hull. Here such atoms have moments and lie near enough to bond, so those moments, the structure and any gap may be false, and the crystal may seem more stable than it is."]}}